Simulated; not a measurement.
{"formula": "La5PtAg2", "space_group": "Pbam", "property": "electric field gradients and quadrupole couplings", "method": {"name": "r²SCAN", "program": "dft", "known_error": "These runs use's own PAW data, which differ from the ground state's."}, "notes": ["The gradients are for atoms at rest. Vzz is the tensor's principal value of largest size. A coupling is the size of eQVzz/h, for the isotope's tabulated quadrupole moment Q (Stone, IAEA, INDC(NDS)-0833, 2021). A site's number counts its element's sites in the structure's order.", "Spin–orbit coupling is left out, which can move the gradients at and beside Pt. In our tests it moved some heavy elements' by next to nothing, and Bi's in Bi₂Se₃ by over half.", "At La1, La2, La3 and Ag, a coarser mesh of k-points may change the gradient by up to a quarter, or by 0.04 × 10²¹ V/m² where it is small.", "We haven't compared a gradient at Pt with measurement, so the known error doesn't cover it."], "values": {"sites": {"La1": {"Vzz_1e21_V_per_m2": -7.04, "asymmetry": 0.65, "isotope": "139La", "quadrupole_coupling_size_MHz": 35.1, "highest_NQR_line_MHz": 7.18}, "La2": {"Vzz_1e21_V_per_m2": 6.67, "asymmetry": 0.62, "isotope": "139La", "quadrupole_coupling_size_MHz": 33.2, "highest_NQR_line_MHz": 6.83}, "La3": {"Vzz_1e21_V_per_m2": 6.0, "asymmetry": 0.36, "isotope": "139La", "quadrupole_coupling_size_MHz": 29.9, "highest_NQR_line_MHz": 6.32}, "Pt": {"Vzz_1e21_V_per_m2": 41.2, "asymmetry": 0.16, "Vzz_axis": "towards a neighbouring La"}, "Ag": {"Vzz_1e21_V_per_m2": 8.38, "asymmetry": 0.33}}}, "structure": {"cell": {"a": 7.375, "b": 12.555, "c": 5.188}, "sites": [["La", "2a", 0, 0, 0], ["La", "4g", 0.1595, 0.2965, 0], ["La", "4h", 0.1759, 0.5895, 0.5], ["Pt", "2c", 0, 0.5, 0], ["Ag", "4h", 0.0855, 0.845, 0.5]], "relaxed_in": "r²SCAN", "starting_structure": "a calculated one from the Alexandria database"}, "ground_state": {"method": "r²SCAN", "program": "dft", "energy_above_hull_meV_per_atom": 48, "magnetic_order": "none"}, "notes_on_the_results": {"notes": ["By Löwdin's projections in the DFT code, Pt's d orbitals hold 8.87 electrons, and dxy + dx²−y² − (dxz + dyz)/2 − dz² is +0.11, with z along the axis of Vzz. These counts move charge from anions to cations, so they compare only between sites with like neighbours, and to about 0.03 electron. A positive imbalance makes Vzz more positive, but uneven p orbitals, which aren't counted, often outweigh it.", "The gradient at Pt is what is left of large parts that cancel."]}, "run_times": {"this_property": ["r²SCAN single point with electric field gradients (16 atoms, 400 k-points): 3.2 min on 4 vCPUs (Intel Xeon).", "r²SCAN single point with electric field gradients on a coarser k-mesh as a check (16 atoms, 180 k-points): 66 s on 4 vCPUs (Intel Xeon).", "r²SCAN single point (16 atoms, 180 k-points): 39 s on 16 vCPUs (Intel Xeon).", "Together these used 27 vCPU-minutes."]}}